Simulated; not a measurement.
{"formula": "BaZn2(BO3)2", "space_group": "P2_12_12_1", "property": "Bader charges", "method": {"name": "r²SCAN, with Bader's analysis of the density", "program": "our DFT code", "known_error": "In our tests on over 100 crystals, our DFT code's and VASP's mean charges of an element differed by 0.01 e in the median, and by about 0.3 e at most, in perchlorates, where our DFT code's match a calculation with all the electrons."}, "notes": ["Sites are numbered by element in the order of the structure's list, and are given only where an element's atoms differ by 0.05 e or more.", "A Bader charge is not an oxidation state: in a salt it's usually smaller, and in an alloy it also counts how the atoms share the space.", "Our own script averages the atoms' charges, and gives any maximum of the density on a bond between two like atoms of a non-metal or metalloid to those atoms.", "The remaining notes are on the crystal's structure and ground state.", "The gap in r²SCAN is typically 20 to 30% too narrow, by our tests."], "values": {"mean_charges_e": {"Ba": 1.68, "Zn": 1.34, "B": 2.41, "O": -1.53}, "charges_of_unlike_sites_e": {"O1": -1.55, "O2": -1.53, "O3": -1.54, "O4": -1.49, "O5": -1.5, "O6": -1.55}, "mean_basin_volumes_Å3": {"Ba": 24.5, "Zn": 10.5, "B": 1.6, "O": 15.0}}, "structure": {"cell": {"a": 4.922, "b": 9.307, "c": 12.131}, "sites": [["Ba", "4a", 0.0306, 0.1047, 0.271], ["Zn", "4a", 0.0473, 0.1302, 0.6052], ["Zn", "4a", 0.0497, 0.3417, 0.0314], ["B", "4a", 0.0303, 0.166, 0.8337], ["B", "4a", 0.0598, 0.4105, 0.5067], ["O", "4a", 0.0372, 0.8342, 0.9054], ["O", "4a", 0.0867, 0.9386, 0.0861], ["O", "4a", 0.0997, 0.5932, 0.748], ["O", "4a", 0.1219, 0.7495, 0.5926], ["O", "4a", 0.1692, 0.5394, 0.0128], ["O", "4a", 0.1922, 0.8335, 0.3425]], "relaxed_in": "r²SCAN", "starting_structure": "a measured one from the Crystallography Open Database"}, "ground_state": {"method": "r²SCAN", "program": "our DFT code", "energy_above_hull_meV_per_atom": 5, "magnetic_order": "none"}, "run_times": {"this_property": ["Our DFT code, r²SCAN single point with Bader charges (44 atoms, 72 k-points): 40 s on 16 vCPUs (AMD EPYC)."]}}